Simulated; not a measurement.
{"formula": "VW5Mo6", "space_group": "Immm", "property": "optical response and colour of a metal", "method": {"name": "r²SCAN", "program": "dft", "known_error": "In our tests on 21 metals, its reflectance near 633 nm missed the measured one by 4 percentage points in the median, but by 19 to 28 in copper, TiN and AuAl₂, and in an earlier test by 38 in VN."}, "notes": ["The spectrum is that of independent particles, without local fields or spin–orbit coupling. The free electrons' damping isn't calculated, but taken as 0.1 eV. The transitions between bands are smeared by 0.1 eV, and their lifetimes, which would smooth peaks and dips, are left out.", "A reflectance is a flat surface's at normal incidence, and the colour is that of its mirror reflection in daylight. They and ε are means over polarisations. The film is free-standing and has that mean ε, and the sunlight is AM1.5G. The sphere is far smaller than the wavelength, and a value for a range is a mean over photon energy.", "The lowest plasmon is taken as the first energy at which ε₁ rises through zero with an ε₂ under 2, or under 5 if that zero is sharp. The strongest peak of energy loss can lie far higher. Over 8 eV ε₁ often grazes zero, so the plasmon can be many eV wide, and another zero could have counted. Its energy hasn't been tested against measurement."], "values": {"unscreened_plasma_energy_of_free_electrons_eV": 7.09, "least_unscreened_plasma_energy_over_polarisations_eV": 6.98, "polarisation_of_plasmon_and_onset": "none, as they are those of the mean ε", "lowest_plasmon_eV": 15.53, "interband_onset_eV": null, "reflectance_percent": {"450 nm": 56, "550 nm": 55, "633 nm": 57, "650 nm": 58}, "permittivity_at_633_nm": {"ε1": 0.18, "ε2": 25}, "interband_ε2": {"0.5 eV": 22, "0.75 eV": 26, "1 eV": 29, "1.25 eV": 29, "1.5 eV": 30, "2 eV": 24, "3 eV": 24, "5 eV": 25}, "colour_CIELAB": {"L*": 79, "a*": 2, "b*": 0, "C*": 2}, "sunlight_absorbed_by_an_opaque_piece_percent": 36, "daylight_through_a_10_nm_film_percent": 17, "width_of_hyperbolic_range_eV": 0.0, "absorption_of_a_small_sphere_in_water_um2_per_um3": {"400 to 700 nm": 9.9, "700 to 1350 nm": 4.4}, "mean_interband_ε2_from_800_to_2500_nm": 27}, "structure": {"cell": {"a": 4.45, "b": 6.286, "c": 13.341}, "sites": [["V", "2a", 0, 0, 0], ["W", "2d", 0.5, 0, 0.5], ["W", "4i", 0, 0, 0.3338], ["W", "4j", 0.5, 0, 0.1661], ["Mo", "4h", 0, 0.2524, 0.5], ["Mo", "8l", 0, 0.2488, 0.1658]], "relaxed_in": "r²SCAN", "starting_structure": "a calculated one from the Alexandria database"}, "ground_state": {"method": "r²SCAN", "program": "dft", "energy_above_hull_meV_per_atom": 0, "magnetic_order": "none"}, "notes_on_the_results": {"notes": ["The free electrons' plasma energy is 7.09 eV (7.1 along a, 7.2 along b and 7.0 along c). The mean ε₁ first rises through zero at 1.95 eV, but with an ε₂ of 26 that is too damped to count as a plasmon. The lowest zero that is sharp, or has little loss, is the plasmon at 15.53 eV.", "Up to 8 eV, the mean ε₂ of the transitions between bands has local peaks of 30 at 1.5 eV and 27 at 4.8 eV. It is already over 1 at 0.3 eV, the lowest energy that is looked at, so no onset is given. A clear window, in which it stays under 1 just above the plasmon, is looked for only where the plasmon lies under 5 eV.", "At 633 nm, by axis, ε is 0.26 + 26i along a, −0.66 + 25i along b and 0.93 + 25i along c.", "The absorption of a small sphere of it in water has no strong, clear peak between 0.5 and 5 eV, but rises to 21 μm² per μm³ by 5 eV. The sphere's plasmon needs ε₁ near −3.5 and a small ε₂.", "From 1.91 eV to 1.98 eV, ε₁ is negative for one polarisation and positive for another. But to count as hyperbolic it has to be larger in size than ε₂ in both, and no such range is 0.05 eV wide. Within that stretch it comes nearest at 1.95 eV, where ε is 0.16 + 26i along a, −0.83 + 25i along b and 0.78 + 25i along c."]}, "run_times": {"this_property": ["r²SCAN single point with independent-particle optics (12 atoms, 320 k-points, 160-point k-mesh for the optics, 202 bands, k·p interpolation between the k-points): 3.0 min on 4 vCPUs (AMD EPYC)."]}}